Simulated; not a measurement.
{"formula": "TiAl3", "space_group": "Pm-3m", "property": "plasma frequency and Fermi velocity", "method": {"name": "r²SCAN", "program": "The DFT code and BoltzTraP2 26.3.1", "known_error": "In our tests on 28 metals, its plasma frequencies missed the measured ones by 13% in the median and were mostly too high, most of all in the magnets Fe and FeSn, at 1.7 and 2.6 times the measured."}, "notes": ["BoltzTraP2 interpolated the bands from 140 irreducible k-points. The sums over the Fermi surface are at 300 K, without spin–orbit coupling. The plasma frequency is Drude's, unscreened. All electrons are taken to have one mean free path λ, which isn't calculated. Correlations that make electrons heavier are left out."], "caution": "The crystal's structure or ground state is in some doubt; see the notes after the results.", "structure": {"cell": {"a": 3.956}, "sites": [["Ti", "1a", 0, 0, 0], ["Al", "3c", 0, 0.5, 0.5]], "relaxed_in": "r²SCAN", "starting_structure": "a calculated one from the Materials Cloud three-dimensional crystals database, as copied in the data set Massive Atomic Diversity"}, "values": {"plasma_frequency_eV": 6.05, "rms_fermi_velocity_1e5_m_per_s": 6.37, "resistivity_times_mean_free_path_1e-16_ohm_m2": 9.38}, "ground_state": {"method": "r²SCAN", "program": "dft", "energy_above_hull_meV_per_atom": 33, "magnetic_order": "none"}, "notes_on_the_results": {"notes": ["The remaining notes are on the crystal's structure and ground state.", "The crystal lies 33 meV per atom above another structure of this formula, in space group I4/mmm."]}, "run_times": {"this_property": ["r²SCAN single point with band energies, 3 runs (4 atoms, 686 k-points): from 4 s (bands at 60 k-points) to 6 s (bands at 320 k-points) on 4 vCPUs, summing to 15 s.", "BoltzTraP2, band interpolation and Boltzmann transport, 2 runs (4 atoms, 4 bands): 9 s (140 irreducible k-points) and 11 s (60 irreducible k-points) on 4 vCPUs (Intel Xeon).", "Together these used 2.3 vCPU-minutes."]}}